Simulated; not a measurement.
{"formula": "FeAl2S4", "space_group": "I-4", "property": "altermagnetism and spin splitting", "method": {"name": "r²SCAN", "program": "dft", "known_error": "Its classing of a given order agreed with a second analysis for all 137 antiferromagnets in our tests, so it is as sure as the calculated order and structure."}, "notes": ["These values belong to the calculated collinear order, which may well not be the real one, and another order would have others.", "In the calculated order, spins are opposed in half of the Fe–Fe pairs at 5.39 Å and in half at 6.36 Å. The real crystal's pattern can be another.", "The remaining notes are on the crystal's structure and ground state.", "r²SCAN can choose the wrong magnetic order, or give one to a crystal that really has none."], "caution": "The crystal's structure or ground state is in some doubt; see the notes after the results.", "structure": {"cell": {"a": 5.392, "c": 10.174}, "sites": [["Fe", "2a", 0, 0, 0], ["Al", "2b", 0, 0, 0.5], ["Al", "2c", 0, 0.5, 0.25], ["S", "8g", 0.2403, 0.2463, 0.3724]], "relaxed_in": "r²SCAN", "starting_structure": "a calculated one from the Alexandria database"}, "values": {"is_altermagnet": false, "largest_spin_moment_within_a_sphere_μB": 3.32}, "ground_state": {"method": "r²SCAN", "program": "dft", "energy_above_hull_meV_per_atom": 0, "magnetic_order": "antiferromagnetic"}, "notes_on_the_results": {"notes": ["It isn't an altermagnet, since a translation takes one spin's atoms to the other's, which makes the two spins' bands the same at every k-point. None of the orders that were searched is one.", "The remaining notes are on the crystal's structure and ground state.", "Without a U, the gap in r²SCAN of a compound with moments on an open d shell can be several times too narrow."]}}